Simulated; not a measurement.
{"formula": "Ca4ZrTi3Ge4O20", "space_group": "P-1", "property": "band gap under pressure", "method": {"name": "r²SCAN, from cells of slightly less and more volume with the shape and atoms relaxed, at 0 K", "program": "dft", "known_error": "In our tests of r²SCAN on nine mostly stiff crystals without moments, the gap's dE/d ln V was on average 1.0 eV from the measured one and its dE/dP 7 meV per GPa, though a soft crystal's error per GPa can be many times that."}, "notes": ["The remaining notes are on the crystal's structure and ground state.", "In a wide-gap oxide of Ti, V, Nb, Ta, Mo or W, the gap in r²SCAN is typically 0 to 15% below the measured edge of absorption, by our tests."], "values": {"gap_slope_with_pressure_meV_per_GPa": 21.5, "gap_slope_with_log_volume_eV": -2.33, "least_direct_gap_slope_with_log_volume_eV": null, "hydrostatic_bulk_modulus_GPa": 108}, "structure": {"cell": {"a": 6.667, "b": 8.081, "c": 7.926, "alpha": 68.1, "beta": 85.53, "gamma": 87.7}, "sites": [["Ca", "2i", 0.1543, 0.1894, 0.526], ["Ca", "2i", 0.3625, 0.3132, 0.9561], ["Zr", "1a", 0, 0, 0], ["Ti", "1h", 0.5, 0.5, 0.5], ["Ti", "2i", 0.25, 0.7503, 0.7436], ["Ge", "2i", 0.1278, 0.5531, 0.1946], ["Ge", "2i", 0.3805, 0.9413, 0.3081], ["O", "2i", 0.0275, 0.3483, 0.2132], ["O", "2i", 0.0458, 0.2726, 0.8349], ["O", "2i", 0.147, 0.946, 0.7917], ["O", "2i", 0.1876, 0.8885, 0.4837], ["O", "2i", 0.2376, 0.4981, 0.402], ["O", "2i", 0.2815, 1.0048, 0.0956], ["O", "2i", 0.3087, 0.605, 0.0084], ["O", "2i", 0.366, 0.5581, 0.6897], ["O", "2i", 0.4543, 0.2402, 0.6623], ["O", "2i", 0.4718, 0.1461, 0.3019]], "relaxed_in": "r²SCAN", "starting_structure": "a calculated one from the Materials Project"}, "ground_state": {"method": "r²SCAN", "program": "dft", "energy_above_hull_meV_per_atom": 5, "band_gap_eV": 3.42, "magnetic_order": "none"}, "notes_on_the_results": {"notes": ["With 2% less and more volume (steps of 0.02 in ln V), and the shape and atoms relaxed, the pressure changes by +2.32 and −2.02 GPa, which is a bulk modulus of 108 GPa. Each 1% of volume changes a by 0.56%, b by 0.07% and c by 0.36%, and the angles too.", "The r²SCAN gap changes by +47 meV when squeezed and by −47 meV when stretched, so dE/d ln V is −2.33 eV and dE/dP is 21.5 meV per GPa.", "The least direct gap is given no slope, since the cell folds the bands of a smaller one."]}, "run_times": {"this_property": ["r²SCAN relaxation in a fixed cell, 11 runs (32 atoms, 120 k-points): from 36 s (2 steps) to 79 s (6 steps) on 16 vCPUs (AMD EPYC), summing to 12 min.", "r²SCAN single point with band energies, 3 runs (32 atoms, bands at 78 k-points): from 18 s (24 k-points) to 25 s (36 k-points) on 16 vCPUs (AMD EPYC), summing to 62 s.", "Together these used 3.4 vCPU-hours."]}}